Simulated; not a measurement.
{"formula": "BaZn2O3", "space_group": "Immm", "property": "surface energy and band edges", "of": {"face": "(0 1 1)", "termination": "half a plane of Ba, with O at 0.86 Å beneath it as cut"}, "method": {"name": "r²SCAN on a slab, with HSE06 for the band edges that are marked so", "program": "dft", "known_error": "In our tests on ten faces, ionisation energies were on average 0.4 eV off in HSE06 and 0.8 in r²SCAN, and up to 1.1 and 1.7 too low (MgO), and seven faces' affinities 0.3 and 0.4 eV off on average, and up to 0.9 and 1.2; the surface energy is untested."}, "notes": ["The cut leaves half of one plane on each side, and a face that ends in a whole plane can have very different values.", "The cut breaks 20.0 Ba–O (2.79 to 2.86 Å) and 10.0 Zn–O (2.17 Å) bonds per nm², for the two new faces together.", "The slab is bare and stoichiometric. A learned potential (PET-OMat) chose its cut and starting positions, from which r²SCAN relaxed it, with its middle held. A reconstruction may have been missed.", "The remaining notes are on the crystal's structure and ground state.", "The gap of an oxide of Zn, Cd, In or tetravalent Sn in r²SCAN is often half the real one."], "structure": {"cell": {"a": 3.531, "b": 4.31, "c": 10.47}, "sites": [["Ba", "2a", 0, 0, 0], ["Zn", "4i", 0, 0, 0.3111], ["O", "2c", 0.5, 0.5, 0], ["O", "4j", 0.5, 0, 0.2146]], "relaxed_in": "r²SCAN", "starting_structure": "a calculated one from the Alexandria database", "slab": {"atoms": 72, "thickness_A": 23.9, "surface_cell": {"a": 5.93, "b": 7.06, "gamma": 107.3}}}, "values": {"surface_energy_J_per_m2": 0.81, "ionisation_energy_eV": 3.11, "electron_affinity_eV": 1.01, "ionisation_energy_hse06_eV": 3.79, "electron_affinity_hse06_eV": 0.64, "gap_at_face_eV": 2.11, "tensile_surface_stress_averaged_over_directions_N_per_m": 1.7, "outer_atoms_move_out_from_slab_middle_A": {"Ba": -0.3}}, "ground_state": {"method": "r²SCAN", "program": "dft", "energy_above_hull_meV_per_atom": 23, "magnetic_order": "none"}, "run_times": {"this_property": ["The learned potential PET-OMat, first guess at the structure, which DFT may not use (6 atoms): 9 s on 4 vCPUs (Intel Xeon).", "The learned potential PET-OMat, screening and relaxations of candidate slabs, 3 runs (at most 128 atoms): from 34 s (1 face) to 6.6 min (13 faces) on 16 vCPUs (AMD EPYC), summing to 8.0 min.", "r²SCAN relaxation in a fixed cell, 3 runs (cell with vacuum): from 24 s (18 atoms, 20 k-points, 4 steps) to 56 s (48 atoms, 9 k-points, 5 steps) on 4 vCPUs, summing to 1.8 min.", "r²SCAN relaxation in a fixed cell, 3 runs (cell with vacuum): from 10 s (24 atoms, 20 k-points, 4 steps) to 33 s (72 atoms, 9 k-points, 4 steps) on 16 vCPUs (AMD EPYC), summing to 65 s.", "r²SCAN single point, 11 runs: from 5 s (6 atoms, 144 k-points) to 68 s (48 atoms, 12 k-points, cell with vacuum) on 4 vCPUs, summing to 4.7 min.", "r²SCAN single point, 2 runs (cell with vacuum): 14 s (48 atoms, 6 k-points) and 32 s (72 atoms, 12 k-points) on 16 vCPUs (AMD EPYC).", "r²SCAN single point with band energies, 3 runs (cell with vacuum): from 25 s (24 atoms, 30 k-points, bands at 44 k-points) to 78 s (72 atoms, 12 k-points, bands at 29 k-points) on 16 vCPUs (AMD EPYC), summing to 2.4 min.", "r²SCAN single point with band energies, 2 runs (6 atoms, bands at 1 k-point): 4 s (128 k-points) and 4 s (100 k-points) on 4 vCPUs (AMD EPYC).", "HSE06 single point (6 atoms, 128 k-points): 8 s on 16 vCPUs (Intel Xeon).", "HSE06 single point, 3 runs (cell with vacuum): from 42 s (18 atoms, 12 k-points) to 15 min (48 atoms, 6 k-points) on 16 vCPUs (AMD EPYC), summing to 20 min.", "Together these used 9.1 vCPU-hours.", "These runs were for 3 cuts of its faces together."]}}